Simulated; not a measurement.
{"formula": "KCdScCl6", "space_group": "P-31c", "property": "refractive index and optical absorption", "method": {"name": "r²SCAN+rVV10 by independent particles, moved to HSE06's gap, without excitons, local fields, phonons or spin–orbit coupling", "program": "dft", "known_error": "In our tests on 54 crystals with direct gaps over 1.2 eV, it missed the refractive index measured below the gap by 3% on average, while Abbe numbers were about a quarter too high, and absorption near the edge was often only half the measured."}, "notes": ["The onsets rest on HSE06's gap, which is too narrow in such halides, and leave out excitons, which lower a real edge and so take back part of that error. In our tests on five, that gap lay from 1.5 eV under the measured edge of absorption to 0.3 above it.", "The remaining notes are on the crystal's structure and ground state.", "The gap of a halide in r²SCAN+rVV10 is typically 25 to 35% too narrow, by our tests."], "values": {"refractive_index_at_long_wavelengths": 1.72, "electronic_permittivity": 2.95, "refractive_index_at_589_nm": 1.75, "refractive_index_at_589_nm_by_polarisation": {"across c": 1.76, "along c": 1.73}, "birefringence_at_long_wavelengths": 0.023, "birefringence_at_589_nm": 0.026, "abbe_number": 34, "onset_of_direct_absorption_at_1_per_μm_eV": 5.28, "onset_above_band_gap_eV": 0.0, "onset_of_direct_absorption_at_10_per_μm_eV": 5.63, "direct_absorption_at_589_nm_per_μm": 0, "efficiency_of_an_ideal_solar_cell_0.5_μm_thick_by_direct_absorption_percent": 0.0}, "structure": {"cell": {"a": 6.664, "c": 13.168}, "sites": [["K", "2b", 0, 0, 0], ["Cd", "2c", "1/3", "2/3", 0.25], ["Sc", "2d", "2/3", "1/3", 0.25], ["Cl", "12i", 0.0149, 0.3783, 0.6395]], "relaxed_in": "r²SCAN+rVV10", "starting_structure": "a calculated one from the Alexandria database"}, "ground_state": {"method": "r²SCAN+rVV10", "program": "dft", "energy_above_hull_meV_per_atom": 10, "magnetic_order": "none"}, "notes_on_the_results": {"notes": ["Every transition is moved up by 1.07 eV, which makes the least direct gap 5.28 eV, as in HSE06. That is also its band gap.", "The transition across r²SCAN+rVV10's least direct gap, at Γ, is weak: its Kane energy 2|p|²/m is 0.41 eV, as a mean over polarisations (0.61 across c and 0.00 along c). Several states lie at each end, and the Kane energy is summed over those at one end. The first transition at that point whose mean Kane energy is 1 eV or more lies 0.36 eV higher.", "Some polarisation reaches 1 per μm at 5.28 eV, and at 5.42 eV all of them do, a spread of 0.14 eV. By axis, it is first reached at 5.28 eV across c and 5.42 eV along c.", "Up to 12 eV, the mean ε₂, smoothed by 0.1 eV, has 5 peaks, of which the lowest in energy and the most prominent are 2.9 at 6.1 eV, 3.7 at 7.6 eV, 3.1 at 9.3 eV and 3.5 at 10.0 eV."]}, "run_times": {"this_property": ["HSE06 single point with band energies (18 atoms, 12 k-points, bands at 3 k-points): 26 s on 16 vCPUs (AMD EPYC).", "r²SCAN+rVV10 single point with independent-particle optics (18 atoms, 48 k-points, 182 bands, k·p interpolation between the k-points): 32 s on 4 vCPUs (AMD EPYC).", "r²SCAN+rVV10 single point with independent-particle optics (18 atoms, 48 k-points, 1 k-point for the optics, 54 empty bands): 45 s on 4 vCPUs (AMD EPYC).", "Together these used 12 vCPU-minutes."]}}